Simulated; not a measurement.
{"formula": "Ga2SbAs", "space_group": "P-4m2", "property": "Seebeck coefficient against doping and temperature", "of": {"carriers": "electrons"}, "method": {"name": "Boltzmann equation at a constant relaxation time, on HSE06's bands with spin–orbit coupling, as our own script fitted them to its levels and r²SCAN's", "program": "The DFT code and BoltzTraP2 26.3.1", "known_error": "In our tests on five undoped semimetals at 300 K, it had the wrong sign in two, and missed the measured coefficients by 8 to 79 μV/K, while it gave another, Fe₂VAl, a false gap of about 1 eV. In later tests with the DFT code on ScAs and WSi₂, whose bands overlap by over 1 eV, it had the right signs, and missed their small coefficients by up to 7 μV/K. In our tests on 16 doped crystals with gaps under 1 eV in r²SCAN, it missed 66 measured coefficients by 20 μV/K in the median, and nine in ten by under 70."}, "notes": ["BoltzTraP2 interpolated the bands from 200 k-points that symmetry leaves distinct, and misses further points near the edges by about 1 meV.", "Each mass is that of one parabolic band with as many electrons and the same conductivity or Seebeck coefficient. Those are of the electrons alone, and count the undoped crystal's own among them.", "The values without an axis are for grains of all orientations side by side.", "While one sign of carrier conducts, the coefficient depends on how the relaxation time changes with energy, and not on its length. The second set of values has scattering in proportion to the density of states, which in doped crystals missed measurements by more, nearly always falling short, and sometimes had the wrong sign.", "Doping only moves the Fermi level in the static crystal's bands, which is crude at 10²¹ per cm³. Phonon drag and polarons are left out, and whether the crystal can be so doped or so heated isn't calculated.", "The remaining notes are on the crystal's structure and ground state.", "The ground state's two gaps alone don't show whether spin–orbit coupling has inverted the bands.", "With spin–orbit coupling a gap in r²SCAN+rVV10 is usually too narrow, unless the bands are inverted, so it needn't be nearer the real one than the gap without."], "caution": "Some of these results are doubtful; see the notes after them.", "structure": {"cell": {"a": 4.157, "c": 5.88}, "sites": [["Ga", "2g", 0, 0.5, 0.2672], ["Sb", "1a", 0, 0, 0], ["As", "1c", 0.5, 0.5, 0.5]], "relaxed_in": "r²SCAN+rVV10", "starting_structure": "an ordered model of a disordered alloy, made by putting other elements into a structure from the Materials Project or the Crystallography Open Database and relaxing it with the learned potential PET-OMat"}, "values": {"net_doping_per_cm3": [1e+18, 1e+19, 1e+20, 1e+21], "seebeck_coefficient_microvolt_per_K": {"300 K": [-178, -112, -43, null], "600 K": [-341, -195, -85, null], "900 K": [-324, -261, -127, null]}, "seebeck_coefficient_with_scattering_by_density_of_states_microvolt_per_K": {"300 K": [-70, 12, -12, null], "600 K": [-181, -38, -24, null], "900 K": [-234, -100, -34, null]}, "seebeck_coefficient_by_axis_microvolt_per_K": {"a": {"300 K": [-178, -113, -44, null], "600 K": [-342, -198, -88, null], "900 K": [-327, -265, -130, null]}, "c": {"300 K": [-177, -110, -39, null], "600 K": [-337, -190, -79, null], "900 K": [-318, -254, -118, null]}}, "conductivity_over_relaxation_time_1e18_per_ohm_m_s": {"300 K": [0.4, 2.5, 16, null], "600 K": [0.27, 2.2, 16, null], "900 K": [0.31, 1.9, 15, null]}, "conductivity_over_relaxation_time_by_axis_1e18_per_ohm_m_s": {"a": {"300 K": [0.4, 2.5, 17, null], "600 K": [0.27, 2.2, 16, null], "900 K": [0.32, 2.0, 16, null]}, "c": {"300 K": [0.39, 2.5, 15, null], "600 K": [0.26, 2.1, 14, null], "900 K": [0.29, 1.8, 13, null]}}, "undoped_seebeck_coefficient_microvolt_per_K": {"300 K": -529, "600 K": -281, "900 K": -193}, "undoped_seebeck_coefficient_with_scattering_by_density_of_states_microvolt_per_K": {"300 K": -774, "600 K": -390, "900 K": -262}, "undoped_seebeck_coefficient_by_axis_microvolt_per_K": {"a": {"300 K": -496, "600 K": -276, "900 K": -194}, "c": {"300 K": -601, "600 K": -292, "900 K": -190}}, "undoped_conductivity_over_relaxation_time_1e18_per_ohm_m_s": {"300 K": 6e-05, "600 K": 0.02, "900 K": 0.2}, "undoped_conductivity_over_relaxation_time_by_axis_1e18_per_ohm_m_s": {"a": {"300 K": 6.2e-05, "600 K": 0.02, "900 K": 0.2}, "c": {"300 K": 5.7e-05, "600 K": 0.019, "900 K": 0.19}}, "undoped_carriers_of_each_sign_per_cm3": {"300 K": 100000000000000.0, "600 K": 5.5e+16, "900 K": 7e+17}, "fermi_level_above_the_conduction_band_bottom_eV": {"300 K": [0.05, 0.15, 0.35, null], "600 K": [-0.03, 0.11, 0.33, null], "900 K": [-0.12, 0.05, 0.31, null]}, "conductivity_mass_in_electron_masses": {"300 K": [0.071, 0.11, 0.17, null], "600 K": [0.1, 0.13, 0.18, null], "900 K": [0.14, 0.15, 0.19, null]}, "seebeck_mass_in_electron_masses": {"300 K": [0.079, 0.19, 0.31, null], "600 K": [0.15, 0.21, 0.32, null], "900 K": [0.22, 0.25, 0.35, null]}, "highest_power_factor_over_relaxation_time_1e10_W_per_m_K2_s": {"300 K": 3.5, "600 K": 12, "900 K": 28}, "doping_at_that_power_factor_per_cm3": {"300 K": 2e+19, "600 K": 3e+20, "900 K": 3e+20}, "seebeck_coefficient_at_that_power_factor_microvolt_per_K": {"300 K": -84, "600 K": -59, "900 K": -88}, "with_a_coefficient_of_at_least_100_microvolt_per_K": {"highest_power_factor_over_relaxation_time_1e10_W_per_m_K2_s": {"300 K": 3.3, "600 K": 11, "900 K": 26}, "doping_at_that_power_factor_per_cm3": {"300 K": 1e+19, "600 K": 7e+19, "900 K": 2e+20}, "seebeck_coefficient_at_that_power_factor_microvolt_per_K": {"300 K": -101, "600 K": -102, "900 K": -101}}, "gap_of_these_bands_eV": 0.47}, "ground_state": {"method": "r²SCAN+rVV10", "program": "dft", "energy_above_hull_meV_per_atom": 35, "magnetic_order": "none"}, "notes_on_the_results": {"notes": ["The bands are r²SCAN's, corrected by a fit to HSE06's own levels at 63 k-points. Near the edges the fit misses a point that is left out of it by about 3 meV, on average.", "The bands have a gap of 0.47 eV, against a gap of 0.14 eV in r²SCAN with spin–orbit coupling.", "Within 0.3 eV of their bottom, the conduction bands have minima at Γ (one valley) and at R (2 valleys, 0.12 eV higher). Valleys with a barrier of under 15 meV between them count as one.", "The undoped crystal's own electrons and holes change the coefficient by 10 μV/K or more up to 10¹⁸ per cm³ at 900 K, and the second set's often at heavier doping and lower temperature too. Those values hang on the gap, and on giving electrons and holes the same relaxation time.", "The undoped values hang on the gap, and the coefficient above all on the assumption that electrons and holes have the same relaxation time. At 300 and 600 K they hold only for a perfect crystal, since a real one's defects can outnumber so few carriers.", "A null Seebeck coefficient at one doping is where the Fermi level would lie over 0.5 eV beyond the gap, which wasn't calculated.", "The highest power factor is sought among the dopings of 10¹⁷ to 10²¹ per cm³ that give the coefficient the carriers' own sign, and leave the Fermi level within 0.5 eV of the gap. At 600 and 900 K it is still rising at one of those limits. At 300, 600 and 900 K its coefficient is under 100 μV/K in size, so the carriers' own conduction of heat would leave a poor thermoelectric.", "The remaining notes are on the crystal's structure and ground state.", "In r²SCAN+rVV10, a gap as narrow as this crystal's is often half the real one, or less."]}, "run_times": {"this_property": ["r²SCAN single point, 2 runs (4 atoms): 5 s (96 k-points) and 7 s (392 k-points) on 4 vCPUs (AMD EPYC).", "r²SCAN single point with band energies, 3 runs (4 atoms, 216 k-points): from 7 s (bands at 13 k-points) to 9 s (bands at 138 k-points) on 4 vCPUs (AMD EPYC), summing to 23 s.", "r²SCAN+SOC single point with band energies, 3 runs (4 atoms, 245 k-points): from 14 s (bands at 15 k-points) to 24 s (bands at 50 k-points) on 4 vCPUs (Intel Xeon), summing to 55 s.", "r²SCAN+SOC single point with band energies, 2 runs (4 atoms, 245 k-points): 10 s (bands at 80 k-points) and 13 s (bands at 81 k-points) on 16 vCPUs (AMD EPYC).", "Gaussian-process model of a hybrid's correction to the bands, 3 runs: 1 to 2 s each on 4 vCPUs (AMD EPYC), summing to 4 s.", "HSE06+SOC single point with band energies, 2 runs (4 atoms, 64 k-points, light settings): 61 s (bands at 28 k-points) and 68 s (bands at 20 k-points) on 16 vCPUs (AMD EPYC).", "BoltzTraP2, band interpolation and Boltzmann transport (4 atoms, 10 bands, 200 irreducible k-points): 15 s on 4 vCPUs (AMD EPYC).", "BoltzTraP2, band interpolation and search for valleys (4 atoms, 10 bands, 200 irreducible k-points): 12 s on 4 vCPUs (AMD EPYC).", "Together these used 49 vCPU-minutes."]}}